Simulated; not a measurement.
{"formula": "Mg4PdBi", "space_group": "C2/c", "property": "optical response and colour of a metal", "method": {"name": "r²SCAN", "program": "dft", "known_error": "In our tests on 21 metals, its reflectance near 633 nm missed the measured one by 4 percentage points in the median, but by 19 to 28 in copper, TiN and AuAl₂, and in an earlier test by 38 in VN."}, "notes": ["The spectrum is that of independent particles, without local fields or spin–orbit coupling. The free electrons' damping isn't calculated, but taken as 0.1 eV. The transitions between bands are smeared by 0.1 eV, and their lifetimes, which would smooth peaks and dips, are left out.", "A reflectance is a flat surface's at normal incidence, and the colour is that of its mirror reflection in daylight. They and ε are means over polarisations. The film is free-standing and has that mean ε, and the sunlight is AM1.5G. The sphere is far smaller than the wavelength, and a value for a range is a mean over photon energy.", "The lowest plasmon is taken as the first energy at which ε₁ rises through zero with an ε₂ under 2, or under 5 if that zero is sharp. The strongest peak of energy loss can lie far higher. Over 8 eV ε₁ often grazes zero, so the plasmon can be many eV wide, and another zero could have counted. Its energy hasn't been tested against measurement."], "structure": {"cell": {"a": 8.089, "b": 12.712, "c": 5.605, "beta": 107.38}, "sites": [["Mg", "8f", 0.1046, 0.1666, 0.0477], ["Mg", "8f", 0.2227, 0.4251, 0.376], ["Pd", "4e", 0, 0.0022, 0.25], ["Bi", "4e", 0, 0.6344, 0.25]], "relaxed_in": "r²SCAN", "starting_structure": "a calculated one from the Alexandria database"}, "values": {"unscreened_plasma_energy_of_free_electrons_eV": 3.54, "least_unscreened_plasma_energy_over_polarisations_eV": 2.88, "polarisation_of_plasmon_and_onset": "in the direction in which the crystal conducts best", "lowest_plasmon_eV": 11.3, "interband_onset_eV": null, "reflectance_percent": {"450 nm": 63, "550 nm": 62, "633 nm": 64, "650 nm": 64}, "permittivity_at_633_nm": {"ε1": -8.0, "ε2": 25}, "interband_ε2": {"0.5 eV": 52, "0.75 eV": 44, "1 eV": 37, "1.25 eV": 38, "1.5 eV": 33, "2 eV": 24, "3 eV": 13, "5 eV": 3.6}, "plasmonic_quality_−ε1/ε2_at_633_nm": 0.31, "colour_CIELAB": {"L*": 83, "a*": 1, "b*": 0, "C*": 1}, "sunlight_absorbed_by_an_opaque_piece_percent": 36, "daylight_through_a_10_nm_film_percent": 20, "width_of_hyperbolic_range_eV": 0.0, "absorption_of_a_small_sphere_in_water_um2_per_um3": {"400 to 700 nm": 14, "700 to 1350 nm": 4.0}, "mean_interband_ε2_from_800_to_2500_nm": 40}, "ground_state": {"method": "r²SCAN", "program": "dft", "energy_above_hull_meV_per_atom": 68, "magnetic_order": "none"}, "notes_on_the_results": {"notes": ["The free electrons' plasma energy is 3.54 eV (4.3 at 33° from a, 3.3 at 16° from c and 2.9 along b). The plasmon is given for light polarised in the direction in which the crystal conducts best. With the transitions between bands, the lowest plasmon lies at 11.30 eV, where that polarisation's ε₁ rises through zero and ε₂, with the free electrons' part, is 0.53.", "For light polarised in the direction in which the crystal conducts best, the ε₂ of the transitions between bands is already over 1 at 0.3 eV, the lowest energy that is looked at, so no onset is given. A clear window, in which it stays under 1 just above the plasmon, is looked for only where the plasmon lies under 5 eV.", "At 633 nm, depending on the polarisation, the reflectance runs from 62 to 66%, a contrast of 4 points.", "The absorption of a small sphere of it in water has no strong, clear peak between 0.5 and 5 eV, but rises to 144 μm² per μm³ by 5 eV. The sphere's plasmon needs ε₁ near −3.5 and a small ε₂.", "From 0.49 eV to 1.71 eV, ε₁ is negative for one polarisation and positive for another. But to count as hyperbolic it has to be larger in size than ε₂ in both, and no such range is 0.05 eV wide. Within that stretch it comes nearest at 1.08 eV, where ε is −13 + 42i nearly perpendicular to the bc plane and 13 + 33i at 9° from c."]}, "run_times": {"this_property": ["r²SCAN single point with independent-particle optics (12 atoms, 252 k-points, 162 bands, k·p interpolation between the k-points): 68 s on 16 vCPUs (AMD EPYC)."]}}